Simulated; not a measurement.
{"formula": "Pd6Au3Sb", "space_group": "P2_1/m", "property": "orbital make-up of the electronic states", "method": {"name": "r²SCAN, with Löwdin's projections of the states", "program": "our DFT code", "known_error": "In our tests on 61 crystals, our DFT code and VASP agreed within 0.05 eV on a centre and 1 point on a share nine times in ten, but another choice of orbitals often changes a share by 10 to 60% of itself, and typically moves a centre by 0.1 eV, or by 0.3 for an early metal's d and 0.7 for a metal's p."}, "notes": ["Our DFT code projects the states on free atoms' orbitals, made orthogonal by Löwdin's method, and our own script averages over energy, so counts and shares are approximate.", "A shell's centre is the mean energy of the middle 80% of its filled states, over all its element's atoms, and its marks are the means around their 10% and 90% points. Its count includes its share of the bonds, so a formally empty shell has one too.", "Energies are from the Fermi level, and states are counted down to −12 eV, or −17 for Sb 5s and Sb 5p. A shell may have gaps between its marks, so its centre is a mean and needn't be a level. Weight in a distant band can pull a mark far out, and the centre too.", "Densities of states are of both spins, and are converged to about 5%, except beside narrow peaks and in dips. Those at the Fermi level are averaged over about 0.1 eV, so beside a steep edge they take in its tail.", "The rest of the states lies in shells that aren't named, such as most elements' outer s, or in no orbital, as between the atoms. Most metals' empty p shells aren't projected on, so their neighbours' counts and shares take in part of that weight.", "These states are calculated without spin–orbit coupling, which would split Au 5d and Sb 5p."], "structure": {"cell": {"a": 8.744, "b": 4.1, "c": 9.141, "beta": 94.85}, "sites": [["Pd", "2e", 0.0446, 0.25, 0.4012], ["Pd", "2e", 0.2596, 0.25, 0.0025], ["Pd", "2e", 0.3376, 0.25, 0.3099], ["Pd", "2e", 0.453, 0.25, 0.5975], ["Pd", "2e", 0.6268, 0.25, 0.1791], ["Pd", "2e", 0.863, 0.25, 0.7965], ["Au", "2e", 0.1602, 0.25, 0.7014], ["Au", "2e", 0.75, 0.25, 0.4958], ["Au", "2e", 0.945, 0.25, 0.1], ["Sb", "2e", 0.5796, 0.25, 0.8655]], "relaxed_in": "r²SCAN", "starting_structure": "a calculated one from the Alexandria database"}, "values": {"filled_shells": {"Pd 4d": {"electrons_per_atom": 9.4, "centre_eV": -2.52, "lower_mark_eV": -4.9, "upper_mark_eV": -0.8}, "Au 5d": {"electrons_per_atom": 9.7, "centre_eV": -3.93, "lower_mark_eV": -5.5, "upper_mark_eV": -1.5}, "Sb 5s": {"electrons_per_atom": 1.6, "centre_eV": -10.23, "lower_mark_eV": -11.7, "upper_mark_eV": -2.6}, "Sb 5p": {"electrons_per_atom": 3.1, "centre_eV": -4.74, "lower_mark_eV": -6.4, "upper_mark_eV": -1.2}}, "states_at_the_fermi_level_per_eV_per_atom": 0.34, "mean_states_per_eV_per_atom_in_ranges_from_the_fermi_level": {"−1.5 to 0 eV": 1.33, "−0.3 to 0 eV": 0.47, "0 to 0.3 eV": 0.33, "0 to 1.5 eV": 0.32}, "shares_at_the_fermi_level_percent": {"Pd 4d": 53, "Sb 5p": 12, "Au 5d": 10, "Sb 5s": 3, "the rest": 22}, "states_at_the_fermi_level_per_eV_per_atom_of_its_element": {"Pd 4d": 0.3, "Au 5d": 0.12, "Sb 5s": 0.11, "Sb 5p": 0.4}}, "ground_state": {"method": "r²SCAN", "program": "our DFT code", "energy_above_hull_meV_per_atom": 14, "magnetic_order": "none"}, "notes_on_the_results": {"notes": ["Within 1.5 eV of the Fermi level the density of states, per eV and atom and averaged over about 0.1 eV, is highest (1.94) at −1.45 eV. Within 1.5 eV of the Fermi level it is lowest (0.28) at +0.75 eV."]}, "run_times": {"this_property": ["Our DFT code, r²SCAN single point with density of states (20 atoms, 144 k-points, 1,024-point k-mesh for the density of states): 3.6 min on 16 vCPUs (Intel Xeon)."]}}